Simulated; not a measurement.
{"formula": "MnWO4", "space_group": "P2/c", "property": "the elastic constants, and the bulk, shear and Young's moduli, in a hybrid", "method": {"name": "small strains in a hybrid, starting from the crystal as relaxed in B3LYP", "program": "dft", "run_in": "B3LYP", "as_run": ["The DFT code strained the relaxed crystal in B3LYP. Its stresses aren't corrected for its coarse k-mesh, since r²SCAN may not hold this insulator's state."], "in_general": "The crystal is strained slightly along each independent direction, in the hybrid that relaxed it and its own magnetic order. Each cell's atoms are relaxed on a coarse k-mesh, and r²SCAN's change of stress on a fine one corrects for that, except in a magnetic or correlated insulator, or where a strain nearly closes r²SCAN's gap. The moduli are Hill's means at 0 K. The DFT code relaxes the crystal and each strained cell's atoms, and gives the stresses. Our own scripts combine them and fit the constants."}, "caution": "Some of these results are doubtful; see the notes after them.", "values": {"bulk_modulus_in_GPa": 125, "shear_modulus_in_GPa": 45, "Young's_modulus_in_GPa": 120}, "structure": {"cell": {"a": 4.849, "b": 5.856, "c": 5.027, "beta": 91.01}, "sites": [["Mn", "2e", 0, 0.1841, 0.25], ["W", "2f", 0.5, 0.6793, 0.25], ["O", "4g", 0.2497, 0.1306, 0.6051], ["O", "4g", 0.291, 0.3959, 0.0572]], "relaxed_in": "B3LYP", "starting_structure": "a measured one from the Crystallography Open Database"}, "notes_on_the_results": {"notes": ["The DFT code strained the relaxed crystal in B3LYP. Its stresses aren't corrected for its coarse k-mesh, since r²SCAN may not hold this insulator's state.", "Elastic constants in GPa (atoms relaxed under strains of about 1%, x along a and y in the plane of a and b): C₁₁ = 197, C₁₂ = 79.1, C₁₃ = 100, C₂₂ = 161, C₂₃ = 91.2, C₃₃ = 260, C₄₄ = 55.7, C₅₅ = 66.6, C₆₆ = 18.8, C₁₅ = 8.6, C₂₅ = −0.6, C₃₅ = 11.2, C₄₆ = −10.2.", "A polycrystal, by Hill's mean: bulk modulus 125 GPa, shear modulus 44.8 GPa, Young's modulus 120 GPa, Poisson's ratio 0.34."]}, "run_times": {"this_calculation": ["B3LYP relaxation in a fixed cell for the elastic constants, 9 runs (24 atoms, 16 k-points, spin-polarised): from 4.4 min (3 steps) to 22 min (9 steps) on 16 vCPUs, summing to 2.0 h."]}}